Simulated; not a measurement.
{"formula": "SrYAgS3", "space_group": "Pnma", "property": "refractive index and optical absorption", "method": {"name": "r²SCAN by independent particles, moved to HSE06's gap, without excitons, local fields, phonons or spin–orbit coupling", "program": "dft", "known_error": "In our tests on 54 crystals with direct gaps over 1.2 eV, it missed the refractive index measured below the gap by 3% on average, while Abbe numbers were about a quarter too high, and absorption near the edge was often only half the measured."}, "notes": ["The onsets share the error of HSE06's gap. In our tests on 80 compounds of Cu or Ag, HSE06 missed the measured gap by 0.35 eV on average, and was usually too narrow.", "The remaining notes are on the crystal's structure and ground state.", "r²SCAN puts Cu's and Ag's filled d levels too high, so such a compound's gap is typically 0.6 to 1.1 eV too narrow, and can close."], "caution": "The crystal's structure or ground state is in some doubt; see the notes after the results.", "structure": {"cell": {"a": 10.356, "b": 4.039, "c": 13.284}, "sites": [["Ag", "4c", 0.2369, 0.25, 0.2242], ["Sr", "4c", 0.2687, 0.25, 0.5013], ["Y", "4c", 0.0141, 0.25, 0.7446], ["S", "4c", 0.0414, 0.25, 0.115], ["S", "4c", 0.2617, 0.25, 0.8383], ["S", "4c", 0.4267, 0.25, 0.1098]], "relaxed_in": "r²SCAN", "starting_structure": "a calculated one from the Open Quantum Materials Database"}, "values": {"refractive_index_at_long_wavelengths": 2.4, "electronic_permittivity": 5.76, "refractive_index_at_589_nm": 2.54, "refractive_index_at_589_nm_by_polarisation": {"along a": 2.54, "along b": 2.56, "along c": 2.51}, "birefringence_at_long_wavelengths": 0.047, "birefringence_at_589_nm": 0.054, "abbe_number": null, "onset_of_direct_absorption_at_1_per_μm_eV": 3.02, "onset_above_band_gap_eV": 0.36, "onset_of_direct_absorption_at_10_per_μm_eV": 3.93, "direct_absorption_at_589_nm_per_μm": 0, "efficiency_of_an_ideal_solar_cell_0.5_μm_thick_by_direct_absorption_percent": 3.9}, "ground_state": {"method": "r²SCAN", "program": "dft", "energy_above_hull_meV_per_atom": 29, "magnetic_order": "none"}, "notes_on_the_results": {"notes": ["Every transition is moved up by 0.56 eV, which makes the least direct gap 2.67 eV, as in HSE06. That is also its band gap.", "The transition across r²SCAN's least direct gap, at Γ, is forbidden or nearly so: its Kane energy 2|p|²/m is under 0.01 eV. The first transition at that point whose mean Kane energy is 1 eV or more lies 0.84 eV higher.", "Direct absorption that is under 1 per μm, but can still matter in a thick piece, begins at the least direct gap of 2.67 eV.", "Some polarisation reaches 1 per μm at 2.95 eV, and each has done so by 3.24 eV. But they don't all reach it at once until 3.52 eV. By axis, it is first reached at 2.95 eV along a, 2.97 eV along b and 3.23 eV along c.", "Up to 10 eV, the mean ε₂, smoothed by 0.1 eV, has a peak of 10 at 4.7 eV.", "The mean index rises by 0.1159 from 656 to 486 nm, for an Abbe number of 13.3, which doesn't count, since the crystal absorbs at or near those wavelengths.", "Sunlight (AM1.5G) offers 4.3 mA/cm² above the band gap of 2.67 eV, of which a film 500 nm thick on a mirror, with no reflection at its front, absorbs 1.8. With only the radiative loss of a perfect absorber with that gap, a film's efficiency would be 3.9%.", "The remaining notes are on the crystal's structure and ground state.", "Another structure of this formula, one from OQMD in space group C2/m, lies 25 meV per atom below the crystal."]}, "run_times": {"this_property": ["HSE06 single point with band energies (24 atoms, 24 k-points, bands at 3 k-points): 28 s on 32 vCPUs (AMD EPYC).", "r²SCAN single point with independent-particle optics (24 atoms, 40 k-points, 20-point k-mesh for the optics, 259 bands, k·p interpolation between the k-points): 2.5 min on 4 vCPUs (Intel Xeon).", "r²SCAN single point with independent-particle optics (24 atoms, 40 k-points, 1 k-point for the optics, 81 empty bands): 41 s on 4 vCPUs (Intel Xeon).", "Together these used 28 vCPU-minutes."]}}